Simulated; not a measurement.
{"formula": "C20H15N3O", "space_group": "P-1", "property": "refractive index and optical absorption", "method": {"name": "r²SCAN+rVV10 by independent particles, moved to HSE06's gap, without excitons, local fields, phonons or spin–orbit coupling", "program": "dft", "known_error": "In our tests on three crystals of molecules or rare-gas atoms the refractive index was 6 to 9% too high, partly because their relaxed cells are denser than the measured ones."}, "notes": ["Local fields, which are strong in a molecule or a molecular ion, would lower the index most along its bonds, and can halve the birefringence, though they hardly changed a carbonate's.", "The onsets rest on HSE06's gap, which is too narrow in such crystals, and leave out excitons, which lower a real edge and so take back much of that error, or reverse it. In our two tests, that gap lay 0.3 and 0.4 eV above the measured edge of absorption.", "Coordinates of k are in the reciprocal axes of the conventional cell.", "The remaining notes are on the crystal's structure and ground state.", "In a crystal of molecules, the gap in r²SCAN+rVV10 was typically 35 to 45% narrower than by G₀W₀ in our tests."], "structure": {"cell": {"a": 8.844, "b": 9.656, "c": 10.077, "alpha": 86.02, "beta": 69.8, "gamma": 68.4}, "sites": [["C", "2i", 0.0162, 0.0839, 0.2854], ["C", "2i", 0.063, 0.7131, 0.8682], ["C", "2i", 0.0742, 0.8481, 0.8113], ["C", "2i", 0.1107, 0.5322, 0.3347], ["C", "2i", 0.109, 0.2977, 0.2557], ["C", "2i", 0.143, 0.6511, 0.9684], ["C", "2i", 0.1666, 0.9182, 0.8515], ["C", "2i", 0.1905, 0.6161, 0.3707], ["C", "2i", 0.1999, 0.3796, 0.2965], ["C", "2i", 0.2317, 0.7222, 0.0085], ["C", "2i", 0.2443, 0.8551, 0.9495], ["C", "2i", 0.3134, 0.2612, 0.7821], ["C", "2i", 0.3613, 0.5497, 0.3658], ["C", "2i", 0.3658, 0.9726, 0.3338], ["C", "2i", 0.3718, 0.3138, 0.2907], ["C", "2i", 0.3879, 0.2266, 0.6364], ["C", "2i", 0.4011, 0.178, 0.8691], ["C", "2i", 0.4411, 0.9396, 0.1876], ["C", "2i", 0.4521, 0.3991, 0.3238], ["C", "2i", 0.4521, 0.8873, 0.4221], ["H", "2i", 0.0216, 0.4163, 0.6632], ["H", "2i", 0.1219, 0.7346, 0.398], ["H", "2i", 0.1314, 0.5487, 0.014], ["H", "2i", 0.172, 0.0226, 0.8071], ["H", "2i", 0.134, 0.0737, 0.4905], ["H", "2i", 0.1901, 0.3523, 0.8265], ["H", "2i", 0.2927, 0.6749, 0.0864], ["H", "2i", 0.3158, 0.9085, 0.9811], ["H", "2i", 0.3223, 0.29, 0.5662], ["H", "2i", 0.3466, 0.2057, 0.9825], ["H", "2i", 0.3757, 1.0055, 0.1184], ["H", "2i", 0.4241, 0.6159, 0.392], ["H", "2i", 0.3946, 0.9128, 0.5358], ["H", "2i", 0.4446, 0.1969, 0.2578], ["H", "2i", 0.4138, 0.6529, 0.6828], ["O", "2i", 0.0148, 0.9685, 0.3442], ["N", "2i", 0.0241, 0.3595, 0.1712], ["N", "2i", 0.1145, 0.1596, 0.3086], ["N", "2i", 0.2114, 0.0954, 0.396]], "relaxed_in": "r²SCAN+rVV10", "starting_structure": "a measured one from the Crystallography Open Database"}, "values": {"refractive_index_at_long_wavelengths": 1.85, "electronic_permittivity": 3.4, "refractive_index_at_589_nm": 1.91, "refractive_index_at_589_nm_by_polarisation": {"at 49° from c": 1.72, "at 9° from b": 1.93, "at 31° from a": 2.08}, "birefringence_at_long_wavelengths": 0.3, "birefringence_at_589_nm": 0.357, "abbe_number": 16, "onset_of_direct_absorption_at_1_per_μm_eV": 3.8, "onset_above_band_gap_eV": 0.05, "onset_of_direct_absorption_at_10_per_μm_eV": 4.16, "direct_absorption_at_589_nm_per_μm": 0, "efficiency_of_an_ideal_solar_cell_0.5_μm_thick_by_direct_absorption_percent": 0.3}, "ground_state": {"method": "r²SCAN+rVV10", "program": "dft", "energy_above_hull_meV_per_atom": 212, "magnetic_order": "none"}, "notes_on_the_results": {"notes": ["Every transition is moved up by 0.77 eV, which makes the least direct gap 3.76 eV, as in HSE06. That is also its band gap, to within 0.02 eV.", "The transition across r²SCAN+rVV10's least direct gap, at the zone-boundary point k = (0.5, 0, 0), is weak: its Kane energy 2|p|²/m is 0.10 eV, as a mean over polarisations. The first transition at that point whose mean Kane energy is 1 eV or more lies 0.53 eV higher.", "Some polarisation reaches 1 per μm at 3.76 eV, and at 3.95 eV all of them do, a spread of 0.20 eV. The first polarisation lies at 37° from a and the last at 53° from a, 80° apart.", "Up to 11 eV, the mean ε₂, smoothed by 0.1 eV, has 5 peaks, of which the lowest in energy and the most prominent are 5.3 at 4.4 eV, 3.6 at 5.3 eV, 4.3 at 6.1 eV and 1.2 at 8.2 eV.", "The remaining notes are on the crystal's structure and ground state.", "Its volume ends 7% smaller than in the measured structure from which it began. The calculation leaves out thermal and zero-point expansion."]}, "run_times": {"this_property": ["HSE06 single point with band energies (78 atoms, 12 k-points, bands at 7 k-points): 43 s on 32 vCPUs (Intel Xeon).", "r²SCAN+rVV10 single point with independent-particle optics (78 atoms, 36 k-points, 300 bands, k·p interpolation between the k-points): 4.3 min on 16 vCPUs (Intel Xeon).", "r²SCAN+rVV10 single point with independent-particle optics (78 atoms, 36 k-points, 1 k-point for the optics, 108 empty bands): 75 s on 16 vCPUs (Intel Xeon).", "Together these used 1.9 vCPU-hours."]}}